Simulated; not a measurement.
{"film": "amorphous In–Zn oxide (In:Zn = 1:5)", "defect": "one H in an oxygen vacancy", "method": "Plane-wave PAW DFT in VASP 6.6.1, with the potentials In_d, Ga_d_GW, Zn, O and H, at 450 eV, in a periodic amorphous cell of about 72 metal atoms, made self-consistent at the one k-point (¼, ¼, ¼). Each run begins with a rough one in PBEsol, which in a charged cell gives a BRMIX warning, as it starts from neutral atoms. Every run is a single point at a structure that r²SCAN relaxed in our DFT code, in a cell that a learned potential had quenched. A defect's structure is a minimum from a search about one site. It needn't be the lowest there, nor its charge the stable one. The cell has one defect for about 100 O, and a uniform background cancels any charge. Its O are matched to the perfect film's by the least movement, which also names any vacant site, and a distance from the defect is from the nearest of that site and its H. r²SCAN and LAK are meta-GGAs, and HSE06 is a screened hybrid. A quadrupole coupling, as NMR sees it, is C_Q = eQV_zz/h, where V_zz is the largest principal value in size of the electric field gradient at the nucleus, with the atoms at rest and no spin. η is that tensor's asymmetry, from 0 to 1, and near 1 the sign of C_Q means little. Q is 2.85783 for ²H, −25.58 for ¹⁷O, 772 for ¹¹⁵In, 107 for ⁷¹Ga and 122 for ⁶⁷Zn, in mb (Pyykkö, Mol. Phys. 116, 1328, 2018), the last good to 8%. The cores are frozen, so their polarisation is left out. The atoms described are any H, any hydroxyl's O, the nearest metal to any H on metal and, where electrons are trapped, the nearby metal or pair of metals whose spheres gain most s electrons in r²SCAN. Beside an H, those must also match the metals that hold the electrons in our DFT code. If that leaves no O or no metal, the most changed one is added, which is that within 4 Å whose 1s level the defect moves most, up or down. In, Ga and Zn count as bonded to O within 2.65, 2.35 and 2.5 Å, and to H within 2.45, 2.2 and 2.25, and H to O within 1.3.", "film's_making": "The film is modelled by 6 cubic, periodic and stoichiometric cells of 150 atoms, with no surface and no hydrogen of their own. A learned potential cooled each from a melt, at 30 K/ps from 1,900 to 700 K, at no pressure. Most compositions were cooled more slowly, but those like this one then tend to crystallise. 2 more of this film's cells were dropped for beginning to crystallise. r²SCAN relaxed the cells to zero pressure, though a cube keeps a shear stress of about 1 GPa, and aged them: it put a vacancy (neutral, and +2) or a proton at each O, or a hydride beside each metal atom, relaxed, undid that and relaxed again, and kept any form that was over 0.04 eV lower with no O–O or metal–metal bond. A wider search can still find lower ones. A sputtered or ALD film isn't made so, and its structure may differ.", "known_errors": "Against PySCF's r²SCAN with all electrons in 11 small molecules, the gradients at In, Ga and Zn were on average 10 to 12% too small with the usual potentials, and 2 to 4% with semicore ones, which free the next s and p shells. With either they were about 4% too small at O, and 3% too large at H. In four cells of amorphous InGaZnO₄, semicore potentials raised In's by 10%, Ga's by 9% and Zn's by 4%. No value here is corrected for that. In five defects' cells with the usual potentials, a cutoff of 600 eV or four k-points moved an element's in r²SCAN by under 1% on average. No larger cell was tried, and no second code has repeated a film.", "lab_check": "Against seven measured couplings of Zn, Ga and O in crystalline oxides and hydroxides, r²SCAN's median miss was 20%, which misses our bar of 15%, LAK's 20% and HSE06's 18%. r²SCAN's were 20 to 26% too small at three Ga, 43% at the one Zn, and up to 17% too large at three O. With semicore potentials, which we tried afterwards, its median miss was 18%. We found none at In or H, or in a film.", "series": "Quadrupole couplings: single H atoms in oxygen vacancies in amorphous In–Zn oxide (In:Zn = 1:5)", "cell": {"name": "cell 2, site 94", "atoms_with_no_defect": "In12 Zn60 O78", "side_Å": 12.24, "film's_density_g/cm³": 5.92}, "charge": "−1", "hydrogen_is": "H on metal", "metals_about_the_vacant_site_in_the_perfect_film": "Zn4", "atoms_within_4_Å_of_the_defect_or_described_below,_by_their_numbers_in_this_cell,_xyz_in_Å": "the vacant site: 0.18 0.15 0.33; H 149: 0.00 0.00 0.00; Zn 71: 1.37 0.20 -1.01; Zn 39: -0.81 -1.51 0.40; Zn 25: -1.04 2.13 -0.02; Zn 56: 0.95 -0.67 2.67; O 118: 0.20 2.73 1.47; O 134: 2.34 1.86 -0.48; O 84: 0.69 -0.31 -2.80; O 99: -2.46 1.23 1.15; O 101: -2.53 -1.52 -0.49; O 77: 2.30 -1.56 -1.13; O 137: 0.34 -3.02 -0.08; O 126: -1.06 2.21 -1.98; Zn 30: -2.10 -0.16 2.60; O 85: 2.53 -1.54 2.07; Zn 61: -0.02 1.86 3.25; In 8: 2.33 2.49 1.63; O 124: -1.89 -2.05 2.00; In 0: 0.75 -2.60 -2.22; O 108: 1.93 1.08 3.23; Zn 47: 2.33 -2.68 0.51; Zn 36: -3.66 0.12 -0.13; In 4: -0.93 0.69 -3.58", "about_this_form": ["In r²SCAN this form's highest filled level lies over the conduction edge or within 0.3 eV of it, so in a larger cell the band may take its electrons.", "Its H is bonded as at charge +1, and metals nearby trap the two further electrons. Except in Ga-rich films with no In, such forms nearly always lie over their site's form at +1 in HSE06, even with the Fermi level at the conduction edge."], "nuclei": [{"nucleus": "²H of atom 149", "is": "an H on metal", "neighbours_(and_how_many_O_each_metal_has)": "Zn at 1.71 Å (3 O), Zn at 1.76 Å (3 O); nearest O at 2.90 and 2.98 Å", "C_Q_MHz": {"r²SCAN": 0.049, "LAK": 0.05, "HSE06": 0.052}, "η": {"r²SCAN": 0.5, "LAK": 0.51, "HSE06": 0.51}}, {"nucleus": "¹⁷O of atom 101", "is": "the most changed O within 4 Å", "neighbours_(and_how_many_O_each_metal_has)": "Zn at 1.93 Å (5 O), Zn at 1.94 Å (3 O), Zn at 2.03 Å (5 O), In at 2.17 Å (6 O)", "from_the_defect_Å": 3.0, "in_the_perfect_film": "Zn at 1.90 Å (4 O), Zn at 2.03 Å (5 O), Zn at 2.10 Å (5 O), In at 2.12 Å (5 O)", "moved_from_there_Å": 0.31, "in_the_perfect_film_in_r²SCAN": {"C_Q_MHz": 2.45, "η": 0.99}, "C_Q_MHz": {"r²SCAN": -1.71, "LAK": -1.71, "HSE06": -1.77}, "η": {"r²SCAN": 0.81, "LAK": 0.73, "HSE06": 0.82}}, {"nucleus": "⁶⁷Zn of atom 71", "is": "the nearest metal to an H on metal", "neighbours": "O at 1.98, 1.99 and 2.00 Å; H at 1.71 Å; nearest metal Zn at 3.00 Å", "from_the_defect_Å": 1.71, "in_the_perfect_film": "O at 1.93, 1.97, 1.99 and 2.01 Å; nearest metal Zn at 2.93 Å", "moved_from_there_Å": 0.15, "in_the_perfect_film_in_r²SCAN": {"C_Q_MHz": -14.8, "η": 0.93}, "C_Q_MHz": {"r²SCAN": -12.5, "LAK": -12.6, "HSE06": -12.9}, "η": {"r²SCAN": 0.51, "LAK": 0.57, "HSE06": 0.57}}, {"nucleus": "⁶⁷Zn of atom 56", "is": "a metal with a share of the trapped electrons", "neighbours": "O at 1.90 and 2.08 Å; nearest metal Zn at 2.73 Å", "from_the_defect_Å": 2.59, "in_the_perfect_film": "O at 1.94, 1.96, 2.03 and 2.04 Å; nearest metal Zn at 2.70 Å", "moved_from_there_Å": 0.59, "s_electrons_gained_in_r²SCAN": 0.17, "in_the_perfect_film_in_r²SCAN": {"C_Q_MHz": -17.2, "η": 0.89}, "C_Q_MHz": {"r²SCAN": 36.0, "LAK": 37.2, "HSE06": 37.4}, "η": {"r²SCAN": 0.84, "LAK": 0.87, "HSE06": 0.91}}], "other_atoms_within_4_Å": {"columns": "the atom (and its neighbours), its distance from the defect in Å, C_Q in MHz in the perfect film in r²SCAN, the same here in r²SCAN, LAK and HSE06, and η here in r²SCAN", "rows": ["Zn 39 (3 O and 1 H, was 4 O) 1.76 19.5 -14.1 -14.1 -14.2 0.64", "Zn 25 (4 O, was 5 O) 2.36 -11.0 -17.7 -18.0 -18.3 0.41", "O 118 (InZn3) 2.82 1.82 -1.68 -1.53 -1.80 0.38", "O 134 (InZn3) 2.87 2.52 2.91 2.82 2.98 0.25", "O 84 (In2Zn2) 2.90 -2.07 2.34 2.09 2.52 0.96", "O 99 (Zn4) 2.97 2.15 2.14 2.09 2.19 0.96", "O 77 (InZn3) 3.00 -1.64 -1.08 -1.07 -1.12 0.82", "O 137 (InZn3) 3.04 1.80 1.38 1.31 1.43 0.89", "O 126 (InZn3) 3.15 -1.98 -2.17 -2.04 -2.21 0.46", "Zn 30 (4 O) 3.23 15.1 21.0 21.1 20.6 0.56", "O 85 (Zn3, was Zn4) 3.37 2.86 -2.83 -2.74 -2.97 0.96", "Zn 61 (4 O) 3.38 19.2 -17.0 -17.4 -17.8 0.68", "In 8 (5 O) 3.43 127 111 109 113 0.37", "O 124 (InZn4, was Zn4) 3.43 1.69 1.33 1.22 1.24 0.37", "In 0 (6 O) 3.49 -181 -227 -227 -242 0.21", "O 108 (InZn3) 3.51 -2.09 3.06 2.90 3.15 0.84", "Zn 47 (5 O) 3.56 -20.5 19.6 20.0 20.0 0.35", "Zn 36 (5 O) 3.66 14.5 -12.9 -13.2 -13.2 0.80", "In 4 (5 O) 3.76 -104 -109 -108 -116 0.38"]}, "run_times": ["r²SCAN ground state, with core levels and field gradients, in VASP, 2 runs (150 atoms): 463 to 498 s each on 16 vCPUs (AMD EPYC, Intel Xeon).", "LAK ground state, with core levels and field gradients, in VASP (150 atoms): 784 s on 16 vCPUs (AMD EPYC).", "HSE06 ground state, with core levels and field gradients, in VASP (150 atoms): 2,472 s on 16 vCPUs (AMD EPYC)."]}